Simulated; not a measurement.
{"formula": "AgMo6S8", "space_group": "R-3", "property": "Bader charges", "method": {"name": "r²SCAN, with Bader's analysis of the density", "program": "our DFT code", "known_error": "In our tests on over 100 crystals, our DFT code's and VASP's mean charges of an element differed by 0.01 e in the median, and by about 0.3 e at most, in perchlorates, where our DFT code's match a calculation with all the electrons."}, "notes": ["Sites are numbered by element in the order of the structure's list, and are given only where an element's atoms differ by 0.05 e or more.", "A Bader charge is not an oxidation state: in a salt it's usually smaller, and in an alloy it also counts how the atoms share the space.", "Our own script averages the atoms' charges, and gives any maximum of the density on a bond between two like atoms of a non-metal or metalloid to those atoms.", "Electrons between the atoms, as in an electride, count as an atom's unless the density has a maximum there."], "structure": {"cell": {"a": 9.369, "c": 10.827}, "sites": [["Ag", "3a", 0, 0, 0], ["Mo", "18f", 0.0136, 0.1728, 0.3929], ["S", "6c", 0, 0, 0.2223], ["S", "18f", 0.0192, 0.3821, 0.2514]], "relaxed_in": "r²SCAN", "starting_structure": "a calculated one from the Materials Project"}, "values": {"mean_charges_e": {"Ag": 0.52, "Mo": 1.06, "S": -0.86}, "charges_of_unlike_sites_e": {"S1": -0.8, "S2": -0.88}, "mean_basin_volumes_Å3": {"Ag": 20.6, "Mo": 13.2, "S": 21.8}}, "ground_state": {"method": "r²SCAN", "program": "our DFT code", "energy_above_hull_meV_per_atom": 31, "magnetic_order": "none"}, "run_times": {"this_property": ["Our DFT code, r²SCAN single point with Bader charges (15 atoms, 324 k-points): 14 s on 16 vCPUs (Intel Xeon)."]}}